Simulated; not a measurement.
{"property": "migration barrier of a dopant or an impurity", "host": "InP", "host_structure": "zinc-blende", "guest": "Au", "defect": "interstitial Au", "charge": 1, "unpaired_electrons": 0, "choice_of_charge": "A rough first look in r²SCAN tried the charges +3, +1, 0 and −1, and set aside +3, for which it had no lowest form that held its carriers. This one was taken as the lowest of the rest over part of the gap. It needn't be the stable one at a given Fermi level.", "definition": "The highest point of the lowest path that was found on which the guest can travel without end in at least one direction, counted from the defect's lowest form (a form is a relaxed local minimum), at a fixed charge and spin. As for diffusion in equilibrium, the path needn't pass through that form, though a guest that starts there has to get out of it first. The guest may take a host atom's site while that atom stays beside it (within 3.3 Å for the lowest form, unless the path has a lower one, and about 4.7 Å on the way, or 0.3 Å more in the larger cell). It leaves out the energy to form the defect, and any trapping at others.", "method": "Plane-wave PAW DFT in our DFT code, on the host's r²SCAN lattice, with the supercell fixed and all atoms free. Forms were relaxed from many starts and joined by climbing-image elastic bands, in r²SCAN at 420 eV, in 64 sites with 2×2×2 k-points. The search then went on from its low forms and hops in 216 sites with one mean-value k-point. In all it took 98 relaxations and 55 bands in r²SCAN. r²SCAN's barrier is from single points on the deciding structures, at 520 eV with 2×2×2 k-points. HSE06's adds to each of those the change from r²SCAN to HSE06 in the 64-site cell, where both relaxed the forms and the bands. HSE06 had no search of its own. The barrier has no spin polarisation. Single points at 420 eV, with the searches' k-points, then tested the lowest form and the highest saddle against r²SCAN's triplet and, if that lay under 2.5 eV above, against a start with opposite spins. Warnings about magnetism can come from those. A charged cell has a uniform background, and no correction, which would nearly cancel in a barrier. There is no zero-point, thermal, spin–orbit or added dispersion term.", "known_errors": "Against measured barriers of interstitials, r²SCAN missed 13 in covalent semiconductors, mostly silicon, by 0.11 eV on average (at worst 0.75 too low); 5 of H, Li and He in TiO₂, SnO₂ and In₂O₃ by 0.42 eV on average (at worst 1.15 too low); and 10 loosely measured ones, most in nitrides, by 0.43 eV on average (at worst 1.15 too low). HSE06 did about as well. None was of a halogen or in HfO₂, ZrO₂ or Al₂O₃, and a measured barrier can include trapping or be along a harder direction. The search can miss a lower form or path. A second one, with other random starts and twice the effort, moved 3 of 97 barriers by over 0.1 eV. VASP, on the same structures, came within 0.02 eV of 18 r²SCAN barriers of closed-shell defects in hosts with a gap, on average, and 0.11 at worst.", "migration_barrier_eV": {"r2SCAN": 0.66, "HSE06": 0.65}, "r2SCAN_barrier_is_for_travel": "in all three dimensions", "directions": {"about": "These are r²SCAN's as relaxed, and those by extent count from form A. Directions and planes are in the conventional cell, and stand for their equivalents, which together may span more dimensions than one path does. All but the lowest had a lighter search, and so are upper bounds.", "r2SCAN_barriers_by_extent_of_travel_eV": {"in all three dimensions": 0.67}}, "path": {"about": "Structures and energies here are r²SCAN's as relaxed, before the final single points, and energies count from form A. A letter stands for all of a form's copies by symmetry, and a hop may be taken either way. Up to five of the lowest forms are listed, with those on the path. Other atoms than those named may lie well off their sites.", "forms": {"A": {"r2SCAN_energy_eV": 0.0, "is": "Au between the sites. Nearest to the guest are 3 P at 2.50 to 2.51 Å and 3 In at 2.75 to 2.76 Å."}, "B": {"r2SCAN_energy_eV": 0.03, "is": "Au between the sites. Nearest to the guest are 2 P at 2.34 Å and 1 In at 2.54 Å."}, "C": {"r2SCAN_energy_eV": 0.04, "is": "Au between the sites. Nearest to the guest are 2 P at 2.31 to 2.40 Å and 1 In at 2.56 Å."}}, "hops": [{"hop": 1, "between": ["A", "B"], "largest_moves": "Au by 1.1 Å", "r2SCAN_energies_along_it_eV": [0.0, 0.06, 0.05, 0.04, 0.04]}, {"hop": 2, "between": ["A", "A"], "largest_moves": "Au by 2.6 Å", "r2SCAN_energies_along_it_eV": [0.0, 0.1, 0.48, 0.67, 0.54, 0.29, 0.06, 0.0], "is_the_highest": true}], "a_sequence_of_hops_that_repeats": [1, 1, 2], "at_the_highest_saddle": "Nearest to the guest are 1 P at 2.52 Å, 2 In at 2.67 Å, 2 In at 2.88 Å and 4 P at 3.01 Å."}, "r2SCAN_as_relaxed_by_sites_in_the_supercell_eV": {"64": 0.66, "216": 0.67, "64, for the larger cell's form and saddle": 0.66}, "structures": {"about": "The cells are the host's r²SCAN ones. The atoms are those within 4.5 Å of the guest, in Å from it, as r²SCAN relaxed them. The saddle needn't lie beside the lowest form.", "space_group": "F-43m (216)", "conventional_cell_ang": [[5.907, 0.0, 0.0], [0.0, 5.907, 0.0], [0.0, 0.0, 5.907]], "supercell_ang": [[0.0, -17.722, 0.0], [-17.722, 0.0, 0.0], [0.0, 0.0, -17.722]], "lowest_form": ["Au 0.00 0.00 0.00", "P 2.09 -0.98 -0.97", "P -0.98 2.09 -0.97", "P -0.98 -0.98 2.09", "In 0.58 0.58 -2.63", "In -2.63 0.58 0.58", "In 0.58 -2.63 0.58", "P 2.00 2.00 2.00", "In 0.53 3.53 0.54", "In 3.53 0.53 0.54", "In 0.53 0.53 3.53", "In -2.40 -2.40 -2.40", "P -0.95 -0.95 -3.94", "P -0.95 -3.94 -0.95", "P -3.94 -0.95 -0.95"], "highest_saddle": ["Au 0.00 0.00 0.00", "P 0.00 -2.52 0.00", "In -1.70 -1.15 -1.70", "In 1.71 -1.15 1.71", "In -1.49 1.96 1.50", "In 1.50 1.96 -1.49", "P -2.97 0.43 -0.04", "P -0.04 0.43 -2.97", "P 0.05 0.43 2.98", "P 2.98 0.43 0.05", "P 0.00 3.43 0.00"]}, "warnings_in_any_run_including_those_set_aside": {"cutoff_below_recommended": "The cutoff of 420 eV is below the recommended 500 eV.", "lost_moment": "An atom or the cell lost its initial magnetic moment.", "barrier_in_doubt": "The path is highest at an end point, so it has no barrier, to the accuracy of force_tolerance.", "neb_end_point": "The last end point is at least 0.087 eV higher than another geometry on the same side of the energy maximum, so the barrier from this end point is underestimated."}, "run_times": ["a first look at one charge, with several r²SCAN relaxations side by side, in our DFT code (65 atoms): 918 s on 16 vCPUs (AMD EPYC).", "a stretch of the search, which is many r²SCAN relaxations and elastic bands, in our DFT code, 3 runs (65 atoms): 3,009 to 6,302 s each on 16 vCPUs (AMD EPYC).", "r²SCAN single point, in our DFT code, 2 runs (65 atoms): 57 to 59 s each on 16 vCPUs (AMD EPYC).", "a stretch of the search, which is many r²SCAN relaxations and elastic bands, in our DFT code, 2 runs (217 atoms): 2,605 to 6,103 s each on 32 vCPUs (AMD EPYC).", "r²SCAN single point, at the higher cutoff and on the finer mesh, in our DFT code, 4 runs (217 atoms): 389 to 507 s each on 16 vCPUs (AMD EPYC).", "relaxations in r²SCAN and then in HSE06, in our DFT code, 2 runs (65 atoms): 272 to 418 s each on 16 vCPUs (AMD EPYC).", "elastic bands in r²SCAN and then in HSE06, with their ends' relaxations, in our DFT code, 2 runs (65 atoms): 1,016 to 2,118 s each on 16 vCPUs (AMD EPYC).", "HSE06 single point, in our DFT code (65 atoms): 201 s on 16 vCPUs (AMD EPYC).", "r²SCAN single points that test a closed shell against spin-polarised states, in our DFT code (217 atoms): 502 s on 32 vCPUs (AMD EPYC).", "r²SCAN and HSE06 single points that test a closed shell against spin-polarised states, in our DFT code, 2 runs (65 atoms): 1,082 to 1,188 s each on 16 vCPUs (AMD EPYC)."]}